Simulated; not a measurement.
{"formula": "Hg3BeSe4", "space_group": "I-42m", "property": "Pockels effect", "method": {"name": "r²SCAN perturbation theory for χ⁽²⁾, the Raman tensors and the Born charges, and r²SCAN+rVV10 finite displacements for the vibrations at Γ, in a clamped cell at 0 K and at low optical frequency", "program": "The DFT code, with our own scripts for combining those by Veithen, Gonze and Ghosez's formula", "known_error": "The error of these figures isn't known, since our tests against measurement counted no such run."}, "notes": ["The values leave out spin–orbit coupling."], "caution": "The crystal's structure or ground state is in some doubt; see the notes after the results.", "structure": {"cell": {"a": 5.894, "c": 11.666}, "sites": [["Hg", "2a", 0, 0, 0], ["Hg", "4d", 0, 0.5, 0.25], ["Be", "2b", 0, 0, 0.5], ["Se", "8i", 0.2191, 0.2191, 0.3886]], "relaxed_in": "r²SCAN+rVV10", "starting_structure": "a calculated one from the Alexandria database"}, "values": {"largest_r_pm_per_V": null, "largest_n3r_pm_per_V": null, "largest_n3r_over_the_permittivity_along_the_field_pm_per_V": null}, "ground_state": {"method": "r²SCAN+rVV10", "program": "dft", "energy_above_hull_meV_per_atom": 38, "magnetic_order": "none"}, "notes_on_the_results": {"notes": ["This run failed a check, so its figures are only in these notes, as calculated, and aren't given as values. In r²SCAN+rVV10 the gap is only 0.30 eV, just under our limit of 0.3 eV, below which a response of third order may be far off. In r²SCAN+rVV10 the least direct gap is only 0.30 eV, under our limit of 0.7 eV, below which a response of third order depends strongly on the gap, and may not be converged. In r²SCAN+rVV10 the least direct gap is only 0.30 eV, just under our limit of 0.3 eV, below which the response to a field may not be converged.", "The electrons' response keeps r²SCAN's own gap, which is about 0.3 eV on its k-mesh, though a mesh can miss the band edges. The cell is clamped, as above its acoustic resonances, so the part that a piezoelectric strain adds is left out.", "r in pm/V, with its electrons' and its ions' parts in brackets, and x, y and z along a, b and c: r₄₁ = +14.9 (+4.94, +9.99), r₆₃ = +12.6 (+4.56, +8.03), and symmetry gives the rest.", "The largest coefficient for any polarisation of the light and direction of the field is 16.5 pm/V, for light polarised at θ = 51° from z and φ = 45° from x, and a field at θ = 62° from z and φ = 45° from x. The clamped permittivity along that field is 21.5.", "Of that coefficient, taken as positive, the electrons give +5.56 pm/V and the ions +10.9. The ions' largest parts come from the vibrations at 48 cm⁻¹ (+4.01 pm/V, with its kinetic energy 80% on Hg and 18% on Se), 18 cm⁻¹ (+3.56 pm/V, with 83% on Hg and 17% on Se) and 116 cm⁻¹ (+2.43 pm/V, with 53% on Se and 46% on Hg).", "The electrons' refractive index n at low frequency is 3.256 for light polarised across c and 3.130 along it. A field E changes the refractive index n by −n³rE/2.", "The product n³r reaches 543 pm/V, for about the same light and field as r.", "The ratio of n³r to the clamped permittivity along the field reaches 25.6 pm/V, for light polarised at θ = 57° from z and φ = 45° from x, and a field at θ = 51° from z and φ = 45° from x. There n is 3.216, the clamped permittivity is 21.0, and r is 16.2 pm/V, of which the electrons give +5.53 pm/V and the ions +10.7. The ions' largest parts come from the vibrations at 40 cm⁻¹ (+3.55 pm/V, with its kinetic energy 79% on Hg and 18% on Se) and 48 cm⁻¹ (+3.32 pm/V, with 80% on Hg and 18% on Se).", "The remaining notes are on the crystal's structure and ground state.", "In r²SCAN+rVV10, a gap as narrow as this crystal's is often half the real one, or less."]}, "run_times": {"this_property": ["r²SCAN DFPT Raman tensors and χ⁽²⁾ with their ground state (8 atoms, 4×4×4 k-mesh, 9×9×9 k-mesh for the density and further k-points of its own for the field's response): 12 min on 16 vCPUs (AMD EPYC).", "r²SCAN+rVV10 finite-difference Γ-point phonons with their ground state (8 atoms, 200 k-points): 96 s on 16 vCPUs (AMD EPYC).", "r²SCAN DFPT permittivity and Born charges with their ground state (8 atoms, 200 k-points, further k-points of its own for the field's response): 38 s on 16 vCPUs (AMD EPYC).", "Together these used 3.9 vCPU-hours."]}}